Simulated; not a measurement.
{"formula": "AcHIBr", "space_group": "R3m", "property": "spin–orbit splittings at the band edges", "method": {"name": "r²SCAN with spin–orbit coupling", "program": "dft", "known_error": "In our tests on 11 semiconductors with no atom heavier than tellurium, r²SCAN's split-off energies were typically 5% under the measured ones (in Carrier and Wei, arXiv:cond-mat/0403409), while its gaps are usually too narrow, and its spin splittings have had only one test against measurement (Sakano et al., arXiv:1205.3005)."}, "notes": ["The bands, and so the gap, were made self-consistent with spin–orbit coupling, with no atom moved.", "Coordinates of k are in the reciprocal axes of the conventional cell.", "The remaining notes are on the crystal's structure and ground state.", "The gap of a halide in r²SCAN+rVV10 is typically 25 to 35% too narrow, by our tests.", "With spin–orbit coupling a gap in r²SCAN+rVV10 is usually too narrow, so it needn't be nearer the real one than the gap without."], "structure": {"cell": {"a": 4.33, "c": 22.303}, "sites": [["Ac", "3a", 0, 0, 0], ["H", "3a", 0, 0, 0.3344], ["I", "3a", 0, 0, 0.7682], ["Br", "3a", 0, 0, 0.5793]], "relaxed_in": "r²SCAN+rVV10", "starting_structure": "a calculated one from the Alexandria database"}, "values": {"r²SCAN_gap_without_the_coupling_eV": 4.23, "r²SCAN_gap_with_the_coupling_eV": 3.99, "valence_top_at": "near k = (0, 0.11, 0.49)", "conduction_bottom_at": "near k = (0, 0, 1.5)", "valence_spin_splitting_meV": 320, "conduction_spin_splitting_meV": 1, "conduction_spin_splitting_coefficient_α_eV_Å": 0.07}, "ground_state": {"method": "r²SCAN+rVV10", "program": "dft", "energy_above_hull_meV_per_atom": 0, "magnetic_order": "none"}, "notes_on_the_results": {"notes": ["Without the coupling, neither edge is a threefold level that lies clear of the other bands, so no split-off energy is given.", "Spins at the valence edge: the next level's spin isn't opposed to the edge's. The edge and the nearest level with an opposed spin lie 315 meV apart. The edge is a valley away from the k-points at which time reversal makes them meet, so it has no linear coefficient.", "Spins at the conduction edge: the band's two branches lie within 1 meV of each other. Near the zone-boundary point k = (0, 0, 1.5) they part by 2αk, with a linear coefficient α of 0.07 eV Å across [0 0 1] and next to nothing along it. The spins circle round the point at right angles to k, in Rashba's pattern. Their component along any one axis makes up at most 50% of their squared length, with each direction of k weighted by its splitting squared. Rashba's pattern makes up 100% of the spins' squared length, with the same weights."]}, "run_times": {"this_property": ["r²SCAN single point, 2 runs (4 atoms): 7 s (81 k-points) and 13 s (392 k-points) on 4 vCPUs (AMD EPYC).", "r²SCAN single point with band energies, 3 runs (4 atoms, 81 k-points): from 9 s (bands at 22 k-points) to 15 s (bands at 69 k-points) on 4 vCPUs (AMD EPYC), summing to 35 s.", "r²SCAN+SOC single point with band energies (4 atoms, 81 k-points, with a search for the band edges over many further k-points): 31 s on 16 vCPUs (AMD EPYC).", "Together these used 12 vCPU-minutes."]}}